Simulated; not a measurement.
{"formula": "C10H12CoNO7P", "space_group": "P-1", "property": "relaxed structure and formation energy", "method": {"name": "r²SCAN+rVV10", "program": "dft", "known_error": "On molecular and organic crystals with hydrogen in our tests, none with a Hubbard U, it put 14 formation energies 0.1 eV per atom below their measured enthalpies, and made volumes 5% too small, on average. Its competing phases and elements may have used one too. Put on one zero, their energies agreed within 0.13 meV per atom in nine of ten, but about one magnetic run in fifty ended in another state."}, "notes": ["The hull is built from a list of measured and predicted phases of these elements, in the same method. Most of those were relaxed by a learned potential and then loosely by DFT, which in a few left the potential's cell as it was.", "In our tests the cohesive energies of 22 transition metals missed by 0.4 eV per atom on average, and a compound carries its elements' errors in proportion.", "The formation energy leaves out zero-point energy, which matters with so much hydrogen.", "An organic compound can lie far above the hull and still keep, since its bonds change only over high barriers.", "The groups are judged by their atoms' distances, and leave out bonds to metals.", "A label such as H1 counts that element's sites, in the structure's order.", "Our list of phases has no other structure of this formula, so none was compared.", "Its gap is called direct or indirect in the zone of the magnetic cell, which is twice as large as the crystal's primitive cell and folds its bands.", "Without a U, the gap in r²SCAN+rVV10 of a compound with moments on an open d shell can be several times too narrow.", "r²SCAN+rVV10 can choose the wrong magnetic order, or give one to a crystal that really has none."], "values": {"formation_energy_eV_per_atom": -0.62, "energy_above_hull_meV_per_atom": 170, "cohesive_energy_eV_per_atom": 4.95, "band_gap_eV": 1.03, "gap_is_direct": true, "least_direct_gap_eV": 1.03, "density_g_per_cm3": 2.04, "volume_Å3_per_atom": 8.84, "magnetic_order": "antiferromagnetic", "kind_of_order_is_decided_in_this_method": true, "net_moment_μB_per_formula_unit": 0.0, "covalent_groups_of_non_metals_per_formula_unit": {"C10H10NO6P": 1, "H2O": 1}, "dimensions_of_bonding": 2, "is_polar": false, "nearest_neighbours_Å": {"H–O": 0.98, "H–C": 1.08, "C–O": 1.23, "N–C": 1.32, "C–C": 1.38, "P–O": 1.52, "Co–O": 2.06}, "neighbours": {"N": "3 C (1 at 1.32 and 2 at 1.45 Å)", "H1, H2, H3, H4, H5, H7, H10, H11 and H12": "1 C at 1.08 to 1.10 Å", "H6 and H9": "1 O at 0.99 to 1.01 Å, facing 1 O at 1.58 to 1.72 Å (O–H···O 161 to 177°)", "H8": "1 O at 0.98 Å, facing 1 O at 1.91 Å (O–H···O 148°)", "Co": "6 O at 2.06 to 2.18 Å [CoO₆ octahedron, angles 82 to 97°]", "C1, C2, C9 and C10": "1 H at 1.08 Å and 2 C at 1.38 to 1.40 Å (C–C–C 120 to 121°)", "C3": "1 H at 1.10 Å, 1 O at 1.24 Å and 1 N at 1.32 Å (O–C–N 124°)", "C4": "2 H at 1.08 and 1.09 Å (108° apart), 1 N at 1.45 Å and 1 P at 1.83 Å (N–C–P 114°)", "C5": "2 O at 1.23 and 1.31 Å (124° apart) and 1 C at 1.48 Å", "C6 and C7": "3 C at 1.39 to 1.51 Å", "C8": "2 H at 1.09 and 1.10 Å (108° apart), 1 N at 1.45 Å and 1 C at 1.51 Å (N–C–C 113°)", "P": "3 O (1 at 1.52, 1 at 1.53 and 1 at 1.54 Å) and 1 C at 1.83 Å", "O1": "1 C at 1.24 Å and 1 Co at 2.18 Å (C–O–Co 133°)", "O2": "1 C at 1.23 Å", "O3": "1 P at 1.54 Å and 2 Co at 2.07 and 2.13 Å", "O4 and O7": "1 P at 1.52 to 1.53 Å and 1 Co at 2.06 to 2.07 Å (P–O–Co 135 to 144°)", "O5": "1 H at 1.01 Å and 1 C at 1.31 Å", "O6": "2 H at 0.98 and 0.99 Å (106° apart) and 1 Co at 2.08 Å"}, "shortest_distances_of_other_pairs_Å": {"Co–Co": 3.17}, "lowest_mixture_of_other_formulas": [{"formula": "C", "share_of_atoms": 0.299}, {"formula": "Co3(PO4)2·8H2O", "space_group": "C2/m", "share_of_atoms": 0.267, "formation_energy_eV_per_atom": -1.388, "structure_is_from": "the Materials Project"}, {"formula": "(NH4)7(HPO4)2(PO4)", "space_group": "P2_1", "share_of_atoms": 0.188, "formation_energy_eV_per_atom": -1.047, "structure_is_from": "the Materials Project"}, {"formula": "NH4CoPO4·6H2O", "space_group": "Pmn2_1", "share_of_atoms": 0.174, "formation_energy_eV_per_atom": -1.182, "structure_is_from": "the Materials Project"}, {"formula": "CH4", "space_group": "I-43m", "share_of_atoms": 0.069, "formation_energy_eV_per_atom": -0.258, "structure_is_from": "the Materials Project"}, {"formula": "Co", "share_of_atoms": 0.004}], "energy_above_that_mixture_meV_per_atom": 170}, "structure": {"cell": {"a": 5.292, "b": 5.584, "c": 20.341, "alpha": 95.33, "beta": 94.11, "gamma": 108.05}, "sites": [["N", "2i", 0.1992, 0.1366, 0.2996], ["H", "2i", 0.0687, 0.8631, 0.8106], ["H", "2i", 0.0881, 0.4604, 0.3142], ["H", "2i", 0.1282, 0.8105, 0.6578], ["H", "2i", 0.2177, 0.7855, 0.269], ["H", "2i", 0.1999, 0.6357, 0.9002], ["H", "2i", 0.2239, 0.098, 0.0162], ["H", "2i", 0.2789, 0.3334, 0.7869], ["H", "2i", 0.3796, 0.8374, 0.5676], ["H", "2i", 0.4255, 0.8849, 0.4319], ["H", "2i", 0.5027, 0.1141, 0.2433], ["H", "2i", 0.4081, 0.1085, 0.877], ["H", "2i", 0.4251, 0.6012, 0.7026], ["Co", "2i", 0.1308, 0.2007, 0.5633], ["C", "2i", -0.0017, 0.5711, 0.8752], ["C", "2i", 0.0761, 0.3021, 0.1745], ["C", "2i", 0.1137, 0.8874, 0.3004], ["C", "2i", 0.0809, 0.2953, 0.339], ["C", "2i", 0.1043, 0.7937, 0.0582], ["C", "2i", 0.1872, 0.646, 0.1073], ["C", "2i", 0.3347, 0.3877, 0.2071], ["C", "2i", 0.419, 0.2592, 0.2629], ["C", "2i", 0.4484, 0.7273, 0.1382], ["C", "2i", 0.5205, 0.6, 0.1878], ["P", "2i", 0.2481, 0.4025, 0.4236], ["O", "2i", 0.0702, 0.2261, 0.6681], ["O", "2i", 0.1266, 0.2691, 0.9689], ["O", "2i", 0.1476, 0.1701, 0.4615], ["O", "2i", 0.165, 0.6306, 0.4478], ["O", "2i", 0.2946, 0.9981, 0.0478], ["O", "2i", 0.4069, 1.0147, 0.584], ["O", "2i", 0.4519, 0.5305, 0.5808]], "relaxed_in": "r²SCAN+rVV10", "before_relaxation": {"source": "a measured one from the Crystallography Open Database", "space_group": "P-1", "cell": {"a": 5.39, "b": 5.469, "c": 21.116, "alpha": 92.56, "beta": 96.13, "gamma": 107.77}, "sites": [["N", "2i", 0.1741, 0.1319, 0.3055], ["H", "2i", 0.0654, 0.866, 0.8103], ["H", "2i", 0.1022, 0.4658, 0.3178], ["H", "2i", 0.1088, 0.7652, 0.6582], ["H", "2i", 0.1238, 0.7734, 0.2766], ["H", "2i", 0.1835, 0.6453, 0.8942], ["H", "2i", 0.241, 0.075, 0.0193], ["H", "2i", 0.3357, 0.3709, 0.7875], ["H", "2i", 0.392, 0.829, 0.5657], ["H", "2i", 0.438, 0.922, 0.4296], ["H", "2i", 0.4448, 0.0885, 0.2516], ["H", "2i", 0.4503, 0.1521, 0.8713], ["H", "2i", 0.4627, 0.6491, 0.706], ["Co", "2i", 0.1452, 0.1934, 0.5605], ["C", "2i", 0.0141, 0.5885, 0.8725], ["C", "2i", 0.0574, 0.2799, 0.1781], ["C", "2i", 0.0663, 0.8844, 0.3016], ["C", "2i", 0.0783, 0.3124, 0.3409], ["C", "2i", 0.0955, 0.7824, 0.0596], ["C", "2i", 0.1711, 0.6284, 0.1101], ["C", "2i", 0.3088, 0.3636, 0.2111], ["C", "2i", 0.3891, 0.2304, 0.2672], ["C", "2i", 0.4244, 0.7064, 0.1414], ["C", "2i", 0.4934, 0.575, 0.1917], ["P", "2i", 0.2361, 0.4097, 0.4229], ["O", "2i", 0.1214, 0.1961, 0.6661], ["O", "2i", 0.1379, 0.2845, 0.9666], ["O", "2i", 0.1393, 0.173, 0.4607], ["O", "2i", 0.1445, 0.6338, 0.443], ["O", "2i", 0.2753, 0.9796, 0.0469], ["O", "2i", 0.4101, 0.9945, 0.5771], ["O", "2i", 0.4696, 0.5175, 0.5783]]}}, "measured": ["Measured at 200 K: a = 5.390 Å, b = 5.469 Å, c = 21.116 Å, α = 92.56°, β = 96.13° and γ = 107.77° (Inorganic Chemistry, 2005; COD 4309347). The relaxed volume is 3.7% smaller. In the measured cell, the relaxed fractional coordinates put the farthest atom 0.53 Å from its measured place."], "notes_on_the_results": {"notes": ["DFT reaches this structure both by itself and after a learned potential has taken the relaxation's first steps. No distortion of lower symmetry was looked for, except any that an order of spins or orbitals brings, so the crystal may be unstable against one.", "Through its 6 O, Co shares an edge with 1 Co, and corners with 4 P. Through its 3 O, P shares corners with 4 Co. That count leaves out N and C.", "The strongest bonds, judged by their lengths, form layers, and the shortest contact between those is H–O at 1.58 Å. Between atoms other than H it is O–O at 2.60 Å.", "The formation energy is relative to N₂ molecules, H₂ molecules, ferromagnetic fcc Co (lower in r²SCAN+rVV10 than its usual form), graphite, black P (measured enthalpies usually start from red P or else from white P, which lies higher) and O₂ molecules."]}, "run_times": {"relaxation_and_ground_state": ["The learned potential PET-OMat, first guess at the structure, which DFT may not use (64 atoms): 26 s on 4 vCPUs (Intel Xeon).", "r²SCAN+rVV10 single point, 27 runs: from 12 s (64 atoms, 30 k-points, light settings) to 2.1 min (64 atoms, 128 k-points, spin-polarised) on 16 vCPUs, summing to 18 min.", "r²SCAN+rVV10 relaxation, 5 runs (spin-polarised): from 41 s (64 atoms, 36 k-points, 2 steps) to 2.2 min (64 atoms, 20 k-points, 16 steps) on 16 vCPUs (AMD EPYC), summing to 7.2 min.", "r²SCAN+rVV10 single point with band energies, 2 runs (128 atoms, 36 k-points, spin-polarised): 2.5 min (bands at 30 k-points) and 3.1 min (bands at 45 k-points) on 16 vCPUs (AMD EPYC).", "Together these used 8.4 vCPU-hours."]}}